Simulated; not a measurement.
{"formula": "Y2RuGa", "space_group": "P4/mmm", "property": "electric field gradients and quadrupole couplings", "method": {"name": "r²SCAN", "program": "dft", "known_error": "In our tests on 74 crystals, 83 quadrupole couplings of various elements lay typically 10% from the measured ones, and within 25% four times in five, though small ones can be far off."}, "notes": ["The gradients are for atoms at rest. Vzz is the tensor's principal value of largest size. A coupling is the size of eQVzz/h, for the isotope's tabulated quadrupole moment Q (Stone, IAEA, INDC(NDS)-0833, 2021)."], "caution": "Some of these results are doubtful; see the notes after them.", "values": {"sites": {"Y": {"Vzz_1e21_V_per_m2": 3.96, "asymmetry": 0.36}, "Ru": {"Vzz_1e21_V_per_m2": -1.56, "asymmetry": 0.0, "isotope": "101Ru", "quadrupole_coupling_size_MHz": 17.3, "highest_NQR_line_MHz": 5.2}, "Ga": {"Vzz_1e21_V_per_m2": -0.49, "asymmetry": 0.0, "Vzz_axis": "along c", "isotope": "69Ga", "quadrupole_coupling_size_MHz": 2.01, "highest_NQR_line_MHz": 1.01}}}, "structure": {"cell": {"a": 4.882, "c": 3.534}, "sites": [["Y", "2e", 0, 0.5, 0.5], ["Ru", "1a", 0, 0, 0], ["Ga", "1c", 0.5, 0.5, 0]], "relaxed_in": "r²SCAN", "starting_structure": "a calculated one from the Alexandria database"}, "ground_state": {"method": "r²SCAN", "program": "dft", "energy_above_hull_meV_per_atom": 83, "magnetic_order": "none"}, "notes_on_the_results": {"notes": ["By Löwdin's projections, Ga's p orbital along the axis of Vzz holds 0.78 electrons, and the two across it 0.85 each on average. These counts move charge from anions to cations, so they compare only between sites with like neighbours, and to about 0.03 electron. In our tests an imbalance of under 0.2 electron followed the gradient poorly.", "At Y and Ru, a coarser mesh of k-points may change the gradient by up to a quarter, or by 0.04 × 10²¹ V/m² where it is small.", "The remaining notes are on the crystal's structure and ground state.", "Another structure of this formula, one built by analogy with a form of Ho₂RuGa, in space group P4/mmm too but with its atoms arranged differently, lies 42 meV per atom below the crystal."]}, "run_times": {"this_property": ["r²SCAN single point with electric field gradients (4 atoms, 11,264 k-points): 22 s on 16 vCPUs (Intel Xeon).", "r²SCAN single point with electric field gradients (4 atoms, 4,608 k-points): 30 s on 4 vCPUs (Intel Xeon).", "r²SCAN single point (4 atoms, 2,560 k-points): 36 s on 4 vCPUs (Intel Xeon).", "Together these used 10 vCPU-minutes."]}}